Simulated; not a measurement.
{"formula": "C10H9ClN2O4", "space_group": "P2_1", "property": "refractive index and optical absorption", "method": {"name": "r²SCAN+rVV10 by independent particles, moved to HSE06's gap, without excitons, local fields, phonons or spin–orbit coupling", "program": "dft", "known_error": "In our tests on three crystals of molecules or rare-gas atoms the refractive index was 6 to 9% too high, partly because their relaxed cells are denser than the measured ones."}, "notes": ["Local fields, which are strong in a molecule or a molecular ion, would lower the index most along its bonds, and can halve the birefringence, though they hardly changed a carbonate's.", "The onsets rest on HSE06's gap, which is too narrow in such crystals, and leave out excitons, which lower a real edge and so take back much of that error, or reverse it. In our two tests, that gap lay 0.3 and 0.4 eV above the measured edge of absorption.", "Coordinates of k are in the reciprocal axes of the conventional cell.", "The remaining notes are on the crystal's structure and ground state.", "In a crystal of molecules, the gap in r²SCAN+rVV10 was typically 35 to 45% narrower than by G₀W₀ in our tests."], "values": {"refractive_index_at_long_wavelengths": 1.76, "electronic_permittivity": 3.11, "refractive_index_at_589_nm": 1.82, "refractive_index_at_589_nm_by_polarisation": {"along b": 1.6, "at 28° from c": 1.86, "at 44° from a": 1.97}, "birefringence_at_long_wavelengths": 0.304, "birefringence_at_589_nm": 0.37, "abbe_number": 18, "onset_of_direct_absorption_at_1_per_μm_eV": 3.26, "onset_above_band_gap_eV": 0.01, "onset_of_direct_absorption_at_10_per_μm_eV": 4.16, "direct_absorption_at_589_nm_per_μm": 0, "efficiency_of_an_ideal_solar_cell_0.5_μm_thick_by_direct_absorption_percent": 1.9}, "structure": {"cell": {"a": 7.077, "b": 6.471, "c": 11.521, "beta": 106}, "sites": [["C", "2a", 0.0419, -0.0015, 0.4252], ["C", "2a", 0.0676, 0.9809, 0.3095], ["C", "2a", 0.1017, 0.5, 0.8015], ["C", "2a", 0.0948, 0.9864, 0.9226], ["C", "2a", 0.1909, 0.7175, 0.8167], ["C", "2a", 0.2017, 0.9934, 0.5265], ["C", "2a", 0.2565, 0.9584, 0.2956], ["C", "2a", 0.3419, 0.7498, 0.9408], ["C", "2a", 0.3882, 0.9707, 0.5101], ["C", "2a", 0.4178, 0.9542, 0.3962], ["H", "2a", 0.0763, 0.402, 0.2467], ["H", "2a", 0.058, 0.4557, 0.8814], ["H", "2a", 0.104, 0.5156, 0.5631], ["H", "2a", 0.1836, 0.0112, 0.6162], ["H", "2a", 0.2579, 0.7453, 0.743], ["H", "2a", 0.2763, 0.9436, 0.2058], ["H", "2a", 0.3465, 0.618, 1.0005], ["H", "2a", 0.4355, 0.435, 0.6133], ["H", "2a", 0.4889, 0.7828, 0.9334], ["O", "2a", 0.0017, 0.126, 0.9507], ["O", "2a", 0.2726, 0.926, 0.9935], ["O", "2a", 0.277, 0.4588, 0.4021], ["O", "2a", 0.4679, 0.4592, 0.2841], ["N", "2a", 0.0467, 0.8719, 0.8207], ["N", "2a", 0.4417, 0.4626, 0.3848], ["Cl", "2a", 0.2975, 0.3236, 0.7949]], "relaxed_in": "r²SCAN+rVV10", "starting_structure": "a measured one from the Crystallography Open Database"}, "ground_state": {"method": "r²SCAN+rVV10", "program": "dft", "energy_above_hull_meV_per_atom": 364, "magnetic_order": "none"}, "notes_on_the_results": {"notes": ["Every transition is moved up by 1.08 eV, which makes the least direct gap 3.25 eV, as in HSE06. That is also its band gap, to within 0.02 eV.", "The transition across r²SCAN+rVV10's least direct gap, at a point near k = (0, 0.36, 0), is weak: its Kane energy 2|p|²/m is 0.01 eV, as a mean over polarisations. The first transition at that point whose mean Kane energy is 1 eV or more lies 2.53 eV higher.", "The polarisations' onsets lie close together: their spread, from where one reaches 1 per μm to where all do, is 0.02 eV.", "Up to 10 eV, the mean ε₂, smoothed by 0.1 eV, has 7 peaks, of which the lowest in energy and the most prominent are 0.45 at 3.4 eV, 4.0 at 4.4 eV, 2.6 at 5.7 eV and 3.5 at 6.5 eV.", "The remaining notes are on the crystal's structure and ground state.", "Its volume ends 6% smaller than in the measured structure from which it began. The calculation leaves out thermal and zero-point expansion."]}, "run_times": {"this_property": ["HSE06 single point with band energies (52 atoms, 24 k-points, bands at 7 k-points): 46 s on 32 vCPUs (Intel Xeon).", "r²SCAN+rVV10 single point with independent-particle optics (52 atoms, 36 k-points, 18-point k-mesh for the optics, 214 bands, k·p interpolation between the k-points): 30 s on 16 vCPUs (AMD EPYC).", "r²SCAN+rVV10 single point with independent-particle optics (52 atoms, 36 k-points, 1 k-point for the optics, 67 empty bands): 59 s on 16 vCPUs (Intel Xeon).", "Together these used 48 vCPU-minutes."]}}